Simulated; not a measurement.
{"formula": "MoP2O8", "space_group": "P2_12_12", "property": "effective masses", "method": {"name": "r²SCAN+rVV10 without spin–orbit coupling or phonons, as the bare bands' conductivity masses, averaged over each edge's carriers at 300 K", "program": "The DFT code and BoltzTraP2 26.3.1"}, "notes": ["The layers lie in the ab plane.", "A carrier's mass is the harmonic mean over directions.", "The distance to the next band is the least at one k-point, among the states within 0.1 eV of the edge.", "A density-of-states mass gives the effective density of states at 300 K, and can lie under the conductivity mass where a band isn't parabolic.", "Values are capped at 50 mₑ. A heavier mass is only rough, and the interpolation's noise can make it far too light.", "Coordinates of k are in the reciprocal axes of the conventional cell.", "The remaining notes are on the crystal's structure and ground state.", "In a wide-gap oxide of Ti, V, Nb, Ta, Mo or W, the gap in r²SCAN+rVV10 is typically 0 to 15% below the measured edge of absorption, by our tests."], "caution": "Some of these results are doubtful; see the notes after them.", "values": {"electron_mass_mₑ": 6.4, "electron_masses_by_direction_mₑ": {"along a": 4.3, "along b": 4.4, "along c": "over 50"}, "electron_mass_within_layers_mₑ": 4.3, "electron_density_of_states_mass_mₑ": 11, "effective_density_of_conduction_states_at_300_K_per_cm3": 8.6e+20, "conduction_bottom_at": "near k = (0.47, 0, 0.44)", "distance_to_the_next_conduction_band_eV": 0.0, "hole_mass_mₑ": "over 50", "hole_masses_by_direction_mₑ": {"along b": 37, "along a": "over 50", "along c": "over 50"}, "hole_mass_within_layers_mₑ": 48, "hole_density_of_states_mass_mₑ": 20, "effective_density_of_valence_states_at_300_K_per_cm3": 2.3e+21, "valence_top_at": "Γ", "distance_to_the_next_valence_band_eV": 0.0}, "structure": {"cell": {"a": 4.89, "b": 7.315, "c": 7.616}, "sites": [["Mo", "2a", 0, 0, 0.2112], ["P", "4c", 0.2434, 0.8875, 0.6406], ["O", "2a", 0, 0, 0.7256], ["O", "2b", 0, 0.5, 0.2941], ["O", "4c", 0.2144, 0.8886, 0.0766], ["O", "4c", 0.2214, 0.8792, 0.4466], ["O", "4c", 0.2515, 0.2079, 0.2644]], "relaxed_in": "r²SCAN+rVV10", "starting_structure": "a calculated one from the Alexandria database"}, "ground_state": {"method": "r²SCAN+rVV10", "program": "dft", "energy_above_hull_meV_per_atom": 0, "magnetic_order": "none"}, "notes_on_the_results": {"notes": ["Electrons, whose edge lies at a point near k = (0.47, 0, 0.44): 4.34 mₑ along a, 4.36 along b and 110 along c, with a harmonic mean of 6.39. Within the layers the mass runs from 4.34 mₑ along a to 4.36 along b, with a harmonic mean of 4.35. Their density-of-states mass, with all bands and valleys, is 10.6 mₑ. At the edge's own wavevector, the next band lies 0.01 eV higher. Among the states within 0.1 eV of the edge, that vertical distance falls to zero.", "Holes, whose edge lies at Γ: 36.9 mₑ along b, 67 along a and 120 along c, with a harmonic mean of 59. Within the layers the mass runs from 36.9 mₑ along b to 67 along a, with a harmonic mean of 47.7, or 42.5 with the heavier counted as 50. Their density-of-states mass, with all bands and valleys, is 20.4 mₑ. At the edge's own wavevector, the next band lies 0.09 eV lower. Among the states within 0.1 eV of the edge, that vertical distance falls to zero.", "With spin–orbit coupling the valence top is at a point near k = (0, 0, 0.17), so the holes' masses may differ from these."], "on_the_method": {"known_error": "We have no test on bands as narrow as its electrons' and holes', whose masses depend strongly on the functional, and whose real carriers often hop as small polarons."}}, "run_times": {"this_property": ["r²SCAN+rVV10 single point with band energies, 5 runs (22 atoms, 54 k-points): from 14 s (bands at 50 k-points) to 40 s (bands at 247 k-points) on 16 vCPUs, summing to 2.4 min.", "r²SCAN+rVV10 single point with band energies (22 atoms, 54 k-points, bands at 1 k-point): 19 s on 4 vCPUs (AMD EPYC).", "BoltzTraP2, band interpolation and Boltzmann transport (22 atoms, 8 bands, 305 irreducible k-points): 7 s on 4 vCPUs (AMD EPYC).", "Together these used 40 vCPU-minutes."]}}